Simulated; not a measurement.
{"material": "amorphous Si₅₀Al₃₅Sr₁₅ oxynitride with 11% N", "family": "silicate glasses and oxynitrides", "design": {"base": "Si", "second": "Al", "second_percent": 35, "third": "Sr", "third_percent": 15, "fourth": null, "fourth_percent": 0, "nitrogen": 11}, "nominal_atomic_percent": {"Al": 13.53, "N": 6.75, "O": 54.61, "Si": 19.32, "Sr": 5.8}, "method": "One cell of this glass, which learned potentials quenched from the melt and DFT then relaxed. One cell's values scatter about the glass's. Springs kept the hot anions from pairing. So fast a quench leaves more disorder than a real glass has, and the composition may really crystallise or unmix. VASP then calculated the cells in r²SCAN+rVV10 at one k-point, without spin. A learned potential proposes how the ions follow a strain or a field, and directions in which it slides are pinned. That can leave one cell's modulus a fifth too high. The moduli are Voigt's averages, an upper bound. Neighbours are counted within 1.32 times the cation's usual distance to its three nearest anions, and their means are over the cations. The mean bond length averages each kind of bond's median. The formation energy is from the elements' crystals and molecules, with no correction. The electrons' responses are plain r²SCAN's. The spectrum is of independent electrons on a finer mesh, with the empty bands raised by HSE06's shift. Tauc's line is fitted where α is 30,000 to 200,000 per cm, and no gap is given where it ends well below the cells' lowest transitions. The index is at 633 nm, from ε∞ in a finite field, with that spectrum's dispersion.", "check_against_measurements": {"summary": "Against measurements on dense films and bulk glasses of oxides and oxynitrides, this method's mean error, and its root-mean-square error in a change, were: density 1% low and 5% (45 cases); Young's modulus 18% low and 21% (29 cases); index 1% high and 3% (34 cases); dielectric constant κ 3% low and 37% (76 cases); Tauc gap 13% low and 23% (31 cases, and 1 with no value). Over amorphous materials of all sorts, they were 1% high and 2% for 50 bond lengths, and 1% high and 13% for 53 coordination numbers. No formation energy or thermal conductivity was compared.", "properties": {"density": {"bar": "met", "least_change_taken_as_resolved": "12%"}, "Young's modulus": {"bar": "missed, with an error in a change of 21% (23% among films), against a bar of 11% and 64% for predicting no change", "least_change_taken_as_resolved": "26%"}, "refractive index": {"bar": "missed, with an error in a change of 4.1% among films, against a bar of 3.5% and 19% for predicting no change", "least_change_taken_as_resolved": "7%"}, "dielectric constant κ": {"bar": "missed, with an error in a change of 37% (45% among films), against a bar of 15% and 90% for predicting no change", "least_change_taken_as_resolved": "45%"}, "Tauc gap": {"bar": "missed, with an error in a change of 23%, against a bar of 9% and 39% for predicting no change", "least_change_taken_as_resolved": "26%"}, "mean bond length": {"bar": "missed, with an error in a change of 2.7% among films, against a bar of 2% and 22% for predicting no change", "least_change_taken_as_resolved": "4%"}, "mean coordination number": {"bar": "missed, with an error in a change of 13% (15% among films), against a bar of 10% and 69% for predicting no change", "least_change_taken_as_resolved": "17%"}}}, "atoms_in_the_cell": {"Al": 13, "N": 7, "O": 55, "Si": 20, "Sr": 6}, "density_g_per_cm3": 3.018, "youngs_modulus_gpa": 86.94, "mean_coordination": 4.641, "mean_bond_length_angstrom": 1.947, "formation_energy_ev_per_atom": -2.889, "static_dielectric_constant": 7.184, "refractive_index": 1.634, "tauc_gap_ev": 5.775, "bulk_modulus_gpa": 59.518, "shear_modulus_gpa": 34.595, "electronic_dielectric_constant": 2.626, "hse06_gap_between_levels_at_gamma_ev": 4.933, "failures": [], "structure_from_the_learned_potential": {"cubic_cell_side_angstrom": 11.019, "positions_angstrom": {"Al": [[10.703, 6.612, 7.915], [5.95, 7.134, 3.92], [0.462, 2.246, 3.894], [2.105, 10.953, 8.071], [8.667, 5.644, 5.567], [2.819, 1.086, 10.675], [9.766, 7.296, 2.819], [10.467, 9.551, 9.316], [10.356, 3.781, 6.821], [6.145, 4.374, 9.15], [6.727, 2.713, 4.725], [3.423, 3.055, 4.538], [6.386, 5.428, 1.032]], "N": [[3.378, 10.309, 3.613], [10.576, 7.501, 9.516], [0.037, 4.841, 8.125], [0.569, 0.012, 3.911], [9.826, 9.178, 2.753], [2.263, 0.375, 6.244], [8.55, 6.477, 3.907]], "O": [[0.3, 5.274, 10.901], [6.112, 5.687, 2.889], [2.768, 3.069, 6.267], [0.309, 2.501, 5.738], [7.658, 9.233, 0.789], [3.372, 0.581, 9.108], [3.707, 3.786, 2.895], [10.422, 4.983, 5.408], [9.566, 2.384, 7.586], [5.675, 3.709, 1.086], [10.087, 9.659, 0.114], [7.541, 9.029, 6.064], [1.309, 7.579, 0.619], [2.302, 1.756, 3.953], [10.544, 2.928, 10.018], [9.265, 7.021, 6.759], [7.318, 1.938, 3.27], [3.103, 10.993, 0.968], [1.23, 9.693, 8.856], [5.845, 5.384, 7.815], [2.486, 8.43, 5.286], [7.21, 2.999, 8.815], [4.6, 3.562, 9.322], [9.68, 6.992, 1.066], [10.134, 9.198, 5.527], [9.172, 9.196, 8.107], [1.093, 1.04, 10.694], [3.705, 6.711, 6.923], [6.074, 6.521, 5.537], [3.411, 2.688, 0.421], [1.986, 3.738, 9.606], [5.031, 9.147, 5.494], [4.779, 1.39, 2.257], [1.105, 1.599, 8.123], [4.22, 7.583, 3.562], [5.028, 2.663, 4.967], [6.735, 8.462, 3.142], [8.954, 0.186, 4.312], [7.634, 4.237, 4.522], [10.049, 0.318, 9.259], [6.035, 7.275, 0.794], [9.967, 2.291, 3.015], [1.99, 5.8, 5.083], [0.294, 6.514, 3.315], [1.189, 7.242, 7.205], [6.96, 5.26, 10.377], [5.225, 9.816, 1.577], [7.191, 2.202, 6.329], [5.832, 7.999, 7.742], [8.022, 4.744, 1.72], [5.867, 10.661, 7.533], [8.756, 0.448, 1.639], [8.507, 4.471, 6.929], [3.523, 5.446, 10.96], [1.035, 3.956, 3.58]], "Si": [[8.083, 2.936, 7.435], [7.699, 5.213, 3.218], [1.622, 1.965, 6.559], [0.591, 5.298, 4.335], [2.134, 0.178, 4.519], [10.165, 10.121, 4.177], [6.089, 9.348, 6.749], [10.93, 6.898, 0.04], [3.828, 8.873, 4.463], [6.358, 8.647, 1.614], [0.065, 1.455, 9.498], [9.019, 8.693, 6.602], [3.415, 4.006, 10.302], [8.739, 1.243, 3.113], [4.186, 10.895, 2.161], [4.47, 2.914, 1.768], [9.071, 9.857, 1.346], [5.361, 6.612, 6.967], [2.315, 7.025, 6.104], [0.431, 4.271, 9.627]], "Sr": [[8.285, 2.892, 0.256], [1.043, 9.916, 1.481], [7.835, 7.556, 9.834], [2.648, 6.023, 2.155], [4.934, 1.755, 7.409], [2.428, 7.576, 9.4]]}}, "structure_relaxed_by_dft": {"cubic_cell_side_angstrom": 10.996, "positions_angstrom": {"Al": [[10.671, 6.598, 7.907], [5.933, 7.114, 3.894], [0.466, 2.256, 3.881], [2.109, 10.941, 8.059], [8.661, 5.618, 5.553], [2.804, 1.098, 10.652], [9.75, 7.287, 2.817], [10.455, 9.525, 9.298], [10.333, 3.771, 6.812], [6.131, 4.358, 9.128], [6.712, 2.702, 4.707], [3.414, 3.065, 4.532], [6.394, 5.41, 1.021]], "N": [[3.375, 10.296, 3.604], [10.559, 7.493, 9.501], [0.017, 4.83, 8.132], [0.563, 0.017, 3.921], [9.803, 9.166, 2.747], [2.273, 0.392, 6.237], [8.545, 6.456, 3.903]], "O": [[0.302, 5.271, 10.901], [6.117, 5.67, 2.868], [2.758, 3.087, 6.257], [0.3, 2.503, 5.724], [7.646, 9.224, 0.774], [3.371, 0.611, 9.087], [3.698, 3.793, 2.89], [10.417, 4.984, 5.411], [9.556, 2.36, 7.587], [5.67, 3.703, 1.072], [10.088, 9.636, 0.113], [7.525, 9.001, 6.04], [1.303, 7.576, 0.635], [2.295, 1.766, 3.949], [10.499, 2.92, 10.021], [9.229, 6.99, 6.759], [7.289, 1.931, 3.246], [3.094, 10.979, 0.96], [1.239, 9.673, 8.837], [5.83, 5.364, 7.793], [2.484, 8.415, 5.279], [7.178, 2.969, 8.787], [4.583, 3.554, 9.298], [9.643, 6.988, 1.068], [10.115, 9.15, 5.502], [9.163, 9.181, 8.081], [1.079, 1.034, 10.663], [3.686, 6.706, 6.937], [6.021, 6.502, 5.507], [3.4, 2.691, 0.43], [1.964, 3.704, 9.604], [5.017, 9.141, 5.488], [4.776, 1.392, 2.253], [1.09, 1.599, 8.107], [4.212, 7.579, 3.531], [5.017, 2.665, 4.958], [6.735, 8.439, 3.13], [8.923, 0.183, 4.31], [7.627, 4.217, 4.51], [9.999, 0.308, 9.243], [6.033, 7.253, 0.779], [9.94, 2.293, 3.021], [2.006, 5.781, 5.074], [0.307, 6.531, 3.321], [1.165, 7.226, 7.186], [6.966, 5.243, 10.342], [5.21, 9.788, 1.56], [7.194, 2.159, 6.295], [5.831, 7.978, 7.723], [8.028, 4.72, 1.705], [5.871, 10.642, 7.538], [8.751, 0.452, 1.631], [8.494, 4.43, 6.9], [3.502, 5.451, 10.916], [1.026, 3.961, 3.551]], "Si": [[8.066, 2.895, 7.415], [7.708, 5.193, 3.205], [1.618, 1.975, 6.548], [0.597, 5.299, 4.326], [2.129, 0.186, 4.517], [10.141, 10.097, 4.17], [6.082, 9.333, 6.737], [10.902, 6.894, 0.049], [3.822, 8.864, 4.449], [6.352, 8.629, 1.601], [0.038, 1.453, 9.471], [9.0, 8.662, 6.583], [3.396, 3.998, 10.277], [8.715, 1.241, 3.108], [4.178, 10.874, 2.153], [4.464, 2.915, 1.766], [9.062, 9.837, 1.336], [5.343, 6.597, 6.952], [2.305, 7.012, 6.099], [0.416, 4.26, 9.631]], "Sr": [[8.244, 2.836, 0.262], [1.053, 9.895, 1.491], [7.824, 7.537, 9.802], [2.632, 6.02, 2.136], [4.929, 1.756, 7.396], [2.431, 7.536, 9.396]]}}, "run_times": ["melt and quench on the learned potential PET-MAD-S 1.6, 6 runs (96 to 101 atoms): 3,089 to 5,055 s each on 4 vCPUs (Intel Xeon).", "r²SCAN+rVV10 relaxation in VASP, 6 runs (96 to 101 atoms): 230 to 446 s each on 16 vCPUs (AMD EPYC, Intel Xeon).", "r²SCAN response to a field in VASP, 4 runs (96 to 101 atoms): 760 to 1,560 s each on 16 vCPUs (AMD EPYC, Intel Xeon).", "r²SCAN+rVV10 force constants in VASP, 4 runs (96 to 101 atoms): 470 to 770 s each on 16 vCPUs (AMD EPYC, Intel Xeon).", "r²SCAN+rVV10 elastic constants in VASP, 6 runs (96 to 101 atoms): 582 to 1,218 s each on 16 vCPUs (AMD EPYC, Intel Xeon).", "HSE06 levels in VASP, 4 runs (96 to 101 atoms): 99 to 169 s each on 16 vCPUs (AMD EPYC, Intel Xeon).", "r²SCAN optical spectrum in VASP, 4 runs (96 to 101 atoms): 408 to 960 s each on 16 vCPUs (AMD EPYC, Intel Xeon)."]}